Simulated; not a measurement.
{"formula": "AgAlO2", "space_group": "R3m", "property": "Raman spectrum", "method": {"name": "harmonic modes at Γ, from force constants, Born charges and Raman tensors by perturbation theory in r²SCAN, with Placzek's formula for a powder's areas at 532 nm and 300 K, off resonance", "program": "The DFT code, with our own scripts for the modes, their symmetries and their areas", "known_error": "In our tests on 40 insulators, half of 110 measured Raman lines were met within 1.4%, and nine in ten within 7%; none of those crystals had an imaginary mode at Γ."}, "notes": ["Strongest means of largest area. Widths aren't calculated, and a narrow line may stand taller.", "A mode whose frequency is imaginary or zero has no Raman strength.", "Only a few kinds of bond are examined in naming a mode's motion, so it may also stretch others.", "A negative frequency is an imaginary one.", "Stability away from Γ wasn't calculated.", "The remaining notes are on the crystal's structure and ground state.", "r²SCAN puts Cu's and Ag's filled d levels too high, so such a compound's gap is typically 0.8 to 1.5 eV too narrow, and can close."], "caution": "Some of these results are doubtful; see the notes after them.", "values": {"lines_allowed_by_symmetry": 6, "strongest_line_cm-1": null, "strongest_line_percent_of_area": null, "strongest_line_efficiency_1e-9_per_cm_per_sr": null, "total_efficiency_1e-9_per_cm_per_sr": null, "lines": [{"frequency_cm-1": -59, "symmetry": "E", "area_percent_of_strongest": null, "kinetic_energy_and_motion": "O 35%, Ag 35%, Al 29%"}, {"frequency_cm-1": 284, "symmetry": "A1", "area_percent_of_strongest": null, "kinetic_energy_and_motion": "O 43%, Ag 35%, Al 22%"}, {"frequency_cm-1": 398, "symmetry": "E", "area_percent_of_strongest": null, "kinetic_energy_and_motion": "O 91%; stretches Al–O"}, {"frequency_cm-1": 486, "symmetry": "E", "area_percent_of_strongest": null, "kinetic_energy_and_motion": "O 54%, Al 46%; stretches Al–O"}, {"frequency_cm-1": 611, "symmetry": "A1", "area_percent_of_strongest": null, "kinetic_energy_and_motion": "Al 51%, O 48%; stretches Al–O"}, {"frequency_cm-1": 680, "symmetry": "A1", "area_percent_of_strongest": null, "kinetic_energy_and_motion": "O 89%"}], "optical_modes_by_where_symmetry_allows_them": {"Raman and infrared": "3A1 + 3E"}, "mean_electronic_permittivity": 5.1}, "structure": {"cell": {"a": 2.858, "c": 18.174}, "sites": [["Ag", "3a", 0, 0, 0], ["Al", "3a", 0, 0, 0.1627], ["O", "3a", 0, 0, 0.4405], ["O", "3a", 0, 0, 0.8809]], "relaxed_in": "r²SCAN", "starting_structure": "a calculated one from the Alexandria database"}, "ground_state": {"method": "r²SCAN", "program": "dft", "energy_above_hull_meV_per_atom": 80, "magnetic_order": "none"}, "notes_on_the_results": {"notes": ["By the unsettled areas, the line of largest area above 50 cm⁻¹, at 680 cm⁻¹ and of symmetry A1, has an efficiency of 217 × 10⁻⁹ per cm and steradian, and 50% of the area of all the transverse lines above 50 cm⁻¹. Together, they have 434 × 10⁻⁹ per cm and steradian.", "No strongest line or area counts as a value, since the structure is unstable as calculated.", "In the vibration at 680 cm⁻¹, with the largest move of an atom taken as 0.1 Å, the first-order changes of length include +0.01 to +0.06 Å for Al–O (1.90 to 1.93 Å long, and changing most at 1.90) and −0.10 to −0.03 Å for Ag–O (2.16 to 2.55 Å long, and changing most at 2.16).", "For the three strongest lines by the unsettled areas, the sites with at least 15% of the kinetic energy are: O2 (74%) in the A1 line at 680 cm⁻¹; O1 (69%) and O2 (22%) in the E line at 398 cm⁻¹; Ag (35%), O1 (27%), Al (22%) and O2 (16%) in the A1 line at 284 cm⁻¹. An element's sites are numbered in the structure's order.", "With a least direct gap of only 2.19 eV in r²SCAN, the Raman strengths are rough, and in our test a gap of 1.2 eV gave ZnO the wrong strongest line. They grow fast as a gap narrows, so any error in the gap shows in them, and a laser of 2.33 eV that is near the real gap, or above it, gives other strengths, by resonance.", "An imaginary frequency means that in r²SCAN the crystal would distort along that vibration. Moving the atoms along the vibration at 59i cm⁻¹ would lower the space group to Cm, or further, depending on how its components are combined.", "Polar modes are given at their transverse frequencies, with only the Raman area that is scattered within about 15 cm⁻¹ of those. Their longitudinal and oblique waves scatter at other frequencies, up to 788 cm⁻¹, and are left out of the lines, the total and the shares.", "The remaining notes are on the crystal's structure and ground state.", "The crystal lies 80 meV per atom above another structure of this formula, a measured one (COD 1509232) in space group P6_3/mmc."]}, "run_times": {"this_property": ["r²SCAN DFPT Γ-point phonons, permittivity and Born charges with their ground state (4 atoms, 432 k-points, further k-points of its own for the field's response): 59 s on 4 vCPUs (Intel Xeon).", "r²SCAN DFPT Raman tensors and χ⁽²⁾ with their ground state (4 atoms, 8×8×8 k-mesh, 12×12×12 k-mesh for the density and further k-points of its own for the field's response): 30 s on 16 vCPUs (Intel Xeon).", "Together these used 12 vCPU-minutes."]}}